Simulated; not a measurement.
{"formula": "Li4CrPaO6", "space_group": "C2", "property": "effective masses", "method": {"name": "r²SCAN+U without spin–orbit coupling or phonons, as the bare bands' conductivity masses, averaged over each edge's carriers at 300 K", "program": "The DFT code and BoltzTraP2 26.3.1"}, "notes": ["A carrier's mass is the harmonic mean over directions.", "The distance to the next band is the least at one k-point, among the states within 0.1 eV of the edge.", "The masses are averaged over magnetic domains.", "The moments are held in their order, which a real crystal may have lost at 300 K. Another order, even of nearly the same energy, can halve or double a heavy mass.", "Values are capped at 50 mₑ. A heavier mass is only rough, and the interpolation's noise can make it far too light.", "These masses can depend strongly on the U, and with the same U two codes differed by a quarter in one of our tests. Real carriers in such a crystal may hop as small polarons, which are left out.", "In reality an actinide's 5f bands are much changed by spin–orbit coupling and by correlation, which are left out, so the figures for any edge that is made of them are only a rough guide.", "The remaining notes are on the crystal's structure and ground state.", "Few compounds of Pa have been made, so a missing competing phase is likelier than usual.", "In our tests on oxides, the gap in r²SCAN with a U missed measured ones by 0.5 eV on average, and was about as often too wide as too narrow.", "r²SCAN+U can choose the wrong magnetic order, or give one to a crystal that really has none."], "caution": "Some of these results are doubtful; see the notes after them.", "values": {"electron_mass_mₑ": 35, "electron_masses_by_direction_mₑ": {"at 2° from c": 16, "along b": "over 50", "at 2° from the normal to the bc plane": "over 50"}, "electron_density_of_states_mass_mₑ": 17, "effective_density_of_conduction_states_at_300_K_per_cm3": 1.7e+21, "distance_to_the_next_conduction_band_of_its_spin_eV": 0.01, "hole_mass_mₑ": 15, "hole_masses_by_direction_mₑ": {"at 15° from c": 9.6, "along b": 14, "at 15° from the normal to the bc plane": 39}, "hole_density_of_states_mass_mₑ": 13, "effective_density_of_valence_states_at_300_K_per_cm3": 1.1e+21, "distance_to_the_next_valence_band_of_its_spin_eV": 0.04}, "structure": {"cell": {"a": 5.272, "b": 9.497, "c": 5.114, "beta": 106.07}, "sites": [["Li", "2a", 0, 0, 0], ["Li", "2a", 0, 0.2733, 0], ["Li", "2a", 0, 0.5843, 0], ["Li", "2b", 0, 0.4585, 0.5], ["Cr", "2b", 0, 0.1219, 0.5], ["Pa", "2b", 0, 0.7915, 0.5], ["O", "4c", 0.2179, 0.2748, 0.7284], ["O", "4c", 0.2194, 0.9688, 0.7324], ["O", "4c", 0.246, 0.1257, 0.2634]], "relaxed_in": "r²SCAN+U (U = 1 eV on Cr)", "starting_structure": "a calculated one from the Open Quantum Materials Database"}, "ground_state": {"method": "r²SCAN+U", "program": "dft", "energy_above_hull_meV_per_atom": 36, "magnetic_order": "antiferromagnetic", "kind_of_order_is_decided_in_this_method": false}, "notes_on_the_results": {"notes": ["Electrons: 16.0 mₑ at 2° from c, 80 along b and 99 at 2° from the normal to the bc plane, with a harmonic mean of 35.3. Their density-of-states mass, with all bands and valleys, is 16.5 mₑ. At the edge's own wavevector, the next band of its spin lies 0.06 eV higher. Among the states within 0.1 eV of the edge, that vertical distance falls to about 0.01 eV.", "The magnetic cell is twice as large as the crystal's primitive cell. That folds the bands, so the next band can be the same one, brought from another wavevector.", "The remaining notes are on the crystal's structure and ground state.", "The magnetic order is undecided, since the lowest states are too close to rank with confidence.", "The gap depends on the order: in r²SCAN+U and on the same k-points, another state, with a net moment of 3.0 μB per formula unit, has a gap that is 0.10 eV narrower."], "on_the_method": {"known_error": "We have no test on magnets or on bands as narrow as its electrons' and holes', whose masses depend strongly on the functional and the U, and whose real carriers often hop as small polarons."}}, "run_times": {"this_property": ["r²SCAN+U single point with band energies, 4 runs (24 atoms, 144 k-points, spin-polarised): from 64 s (bands at 114 k-points) to 2.6 min (bands at 320 k-points) on 16 vCPUs (AMD EPYC), summing to 8.2 min.", "BoltzTraP2, band interpolation and Boltzmann transport (24 atoms, 14 bands, 383 irreducible k-points): 7 s on 4 vCPUs (Intel Xeon).", "Together these used 2.2 vCPU-hours."]}}